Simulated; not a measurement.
{"formula": "CuMnO2", "space_group": "C2/m", "property": "relaxed structure and ground state", "method": {"name": "vdW-DF2", "program": "VASP 6.6.1", "in_general": "The crystal is relaxed with density functional theory in VASP, a plane-wave PAW code, using vdW-DF2, a nonlocal van der Waals functional, with spin. DFT starts from a learned potential's guess (PET-MAD or PET-OMat) where that lies near the starting structure, and from the starting structure too where the guess goes far. A few collinear magnetic orders are tried wherever a moment survives, and the relaxation keeps the starting symmetry unless such an order lowers it. All this is at 0 K, for perfectly ordered crystals, without zero-point energy, spin–orbit coupling or a Hubbard U. VASP gives the energies, forces and stresses, and our own optimiser moves the atoms and the cell, with the stress corrected for the finite cutoff.", "caveats": ["This functional's exchange is a GGA's, which makes a magnetic insulator's gap far too narrow, or closes it. In our test rev-vdW-DF2 gave NiCl₂ 1.0 eV, where HSE06 gave 4.2."]}, "notes": ["This functional's exchange is a GGA's, which makes a magnetic insulator's gap far too narrow, or closes it. In our test rev-vdW-DF2 gave NiCl₂ 1.0 eV, where HSE06 gave 4.2."], "structure": {"cell": {"a": 5.877, "b": 2.942, "c": 6.024, "beta": 104.1}, "sites": [["Cu", "2a", 0, 0, 0], ["Mn", "2d", 0, 0.5, 0.5], ["O", "4i", 0.0873, 0, 0.3215]], "relaxed_in": "vdW-DF2", "starting_structure": "a calculated one from the Materials Project", "before_relaxation": {"space_group": "C2/m", "cell": {"a": 5.575, "b": 2.893, "c": 5.875, "beta": 103.97}, "sites": [["Cu", "2a", 0, 0, 0], ["Mn", "2d", 0, 0.5, 0.5], ["O", "4i", 0.095, 0, 0.32]]}}, "values": {"volume_Å3_per_atom": 12.63, "density_g_per_cm3": 4.95, "formation_energy_eV_per_atom": -1.549, "band_gap_eV": 0.79, "least_direct_gap_eV": 1.03, "magnetic_order": "antiferromagnetic", "net_spin_moment_μB_per_formula_unit": 0.0, "largest_atomic_spin_moment_μB": 3.15}, "notes_on_the_results": {"notes": ["Relaxed CuMnO₂: space group C2/m, 4 atoms in the primitive cell, 12.63 Å³ per atom, 4.95 g/cm³", "Neighbours: Cu has 2 O at 1.88 Å (180° apart). Mn has 6 O (4 at 1.96 and 2 at 2.40 Å) [MnO₆ octahedron, uneven bonds, angles 83 to 97°]. O has 1 Cu at 1.88 Å and 3 Mn (2 at 1.96 and 1 at 2.40 Å). The shortest Cu–Cu distance is 2.94 Å, Mn–Mn 2.94 Å and Cu–Mn 3.35 Å.", "The strongest bonds, judged by their lengths, form a three-dimensional network, which would be layers without the Mn–O bonds of 2.40 Å or more.", "Formation energy: −1.549 eV per atom, from fcc Cu (space group Fm-3m), antiferromagnetic γ-Mn (space group I4/mmm, not its usual form) and O₂ molecules.", "Magnetism: antiferromagnetic, with no net moment. Spins are opposed in all of the Mn–Mn pairs at 2.94 Å and in half at 3.29 Å. The spins form alternating (110) layers, 2.6 Å apart. The moments within atomic spheres, whose radii are about 0.4 of each atom's shortest bond and so grow with it, are Mn ±3.15, O ±0.04 μB.", "This is the lowest state found from nine collinear starts. On the structure relaxed from parallel spins, rougher runs with fewer k-points give the states these energies in meV per Mn, by the share of Mn–Mn pairs that are opposed: this order (all at 2.96 Å, half at 3.29 Å, all at 5.88 Å, none at 5.93 Å and none at 6.02 Å), −75; all at 2.96 Å, half at 3.29 Å, all at 5.88 Å, none at 5.93 Å and all at 6.02 Å, −75; all at 2.96 Å, half at 3.29 Å, none at 5.88 Å, none at 5.93 Å and none at 6.02 Å, −75; half at 2.96 Å, 1/4 at 3.29 Å, half at 5.88 Å, all at 5.93 Å and none at 6.02 Å, −40; parallel, 0. With each relaxed and with the full k-points, this state lies 80 meV per Mn below parallel spins. The list leaves out further states, from −32 up.", "This order strains the crystal by up to 0.2%, which is averaged out in the structure above.", "Band gap (vdW-DF2): 0.79 eV, indirect. The least direct gap is 1.03 eV. That is in the zone of the magnetic cell, which is twice as large as the crystal's primitive cell and folds its bands."]}, "run_times": {"this_calculation": ["VASP, vdW-DF2 single point, 13 runs (spin-polarised): from 20 s (4 atoms, 180 k-points, light settings) to 3.0 min (8 atoms, 216 k-points) on 16 vCPUs, summing to 12 min.", "VASP, vdW-DF2 single point, 3 runs (16 atoms, spin-polarised, light settings): from 1.9 min (48 k-points) to 2.6 min (64 k-points) on 32 vCPUs, summing to 6.4 min.", "The learned potential PET-OMat, finite-difference Hessian to precondition DFT's relaxation, 2 runs: 8 s (8 atoms) and 9 s (4 atoms) on 4 vCPUs (AMD EPYC).", "VASP, vdW-DF2 relaxation, 2 runs (spin-polarised): 3.1 min (4 atoms, 192 k-points, 5 steps) and 7.2 min (8 atoms, 96 k-points, 4 steps) on 16 vCPUs (AMD EPYC).", "VASP, vdW-DF2 single point with band energies (8 atoms, 216 k-points, bands at 663 k-points, spin-polarised): 9.8 min on 16 vCPUs (AMD EPYC).", "Together these used 12 vCPU-hours."]}}